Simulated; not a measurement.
{"formula": "Th2CP", "space_group": "R-3m", "property": "electric field gradients and quadrupole couplings", "method": {"name": "r²SCAN", "program": "dft", "known_error": "In our tests on 74 crystals, 83 quadrupole couplings of various elements lay typically 10% from the measured ones, and within 25% four times in five, though small ones can be far off."}, "notes": ["The gradients are for atoms at rest. Vzz is the tensor's principal value of largest size. A coupling is the size of eQVzz/h, for the isotope's tabulated quadrupole moment Q (Stone, IAEA, INDC(NDS)-0833, 2021).", "Spin–orbit coupling is left out, which can move the gradients at and beside Th. In our tests it moved some heavy elements' by next to nothing, and Bi's in Bi₂Se₃ by over half.", "We haven't compared a gradient at Th with measurement, so the known error doesn't cover it."], "caution": "Some of these results are doubtful; see the notes after them.", "structure": {"cell": {"a": 3.941, "c": 19.898}, "sites": [["Th", "6c", 0, 0, 0.2597], ["C", "3a", 0, 0, 0], ["P", "3b", 0, 0, 0.5]], "relaxed_in": "r²SCAN", "starting_structure": "a calculated one from the Alexandria database"}, "values": {"sites": {"Th": {"Vzz_1e21_V_per_m2": 3.84, "asymmetry": 0.0, "Vzz_axis": "along c", "isotope": "229Th", "quadrupole_coupling_size_MHz": 289, "highest_NQR_line_MHz": 86.7}, "C": {"Vzz_1e21_V_per_m2": 0.08, "asymmetry": 0.0}, "P": {"Vzz_1e21_V_per_m2": 0.01}}}, "ground_state": {"method": "r²SCAN", "program": "dft", "energy_above_hull_meV_per_atom": 0, "magnetic_order": "none"}, "notes_on_the_results": {"notes": ["At C and P, a coarser mesh of k-points may change the gradient by up to a quarter, or by 0.04 × 10²¹ V/m² where it is small.", "At P the asymmetry comes out as 0.00. Only Vzz is given as a value, and it shows only that the gradient is near zero, since in a metal so small a one may be mostly the k-mesh's noise."]}, "run_times": {"this_property": ["r²SCAN single point with electric field gradients, 2 runs (4 atoms): 12 s (5,324 k-points) and 16 s (10,976 k-points) on 16 vCPUs (Intel Xeon)."]}}